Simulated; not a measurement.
{"formula": "V2AlC", "space_group": "R-3m", "property": "plasma frequency and Fermi velocity", "method": {"name": "r²SCAN", "program": "The DFT code and BoltzTraP2 26.3.1", "known_error": "In our tests on 28 metals, its plasma frequencies missed the measured ones by 13% in the median and were mostly too high, most of all in the magnets Fe and FeSn, at 1.7 and 2.6 times the measured."}, "notes": ["BoltzTraP2 interpolated the bands from 240 irreducible k-points. The sums over the Fermi surface are at 300 K, without spin–orbit coupling. The plasma frequency is Drude's, unscreened. All electrons are taken to have one mean free path λ, which isn't calculated. Correlations that make electrons heavier are left out.", "These are the figures of the magnetic order that is given, and can change much with that order."], "caution": "The crystal's structure or ground state is in some doubt; see the notes after the results.", "values": {"plasma_frequency_eV": 2.8, "rms_fermi_velocity_1e5_m_per_s": 2.02, "resistivity_times_mean_free_path_1e-16_ohm_m2": 14.2, "lowest_plasma_frequency_eV": 2.12, "highest_plasma_frequency_eV": 3.09, "resistivity_times_mean_free_path_along_best_axis_1e-16_ohm_m2": 11.6, "resistivity_times_mean_free_path_along_worst_axis_1e-16_ohm_m2": 25.3}, "structure": {"cell": {"a": 2.889, "c": 20.07}, "sites": [["V", "6c", 0, 0, 0.2223], ["Al", "3a", 0, 0, 0], ["C", "3b", 0, 0, 0.5]], "relaxed_in": "r²SCAN", "starting_structure": "a calculated one from the Alexandria database"}, "ground_state": {"method": "r²SCAN", "program": "dft", "energy_above_hull_meV_per_atom": 95, "magnetic_order": "antiferromagnetic", "kind_of_order_is_decided_in_this_method": false}, "notes_on_the_results": {"notes": ["The plasma frequency is 3.09 eV in the ab plane and 2.12 along c, with a root mean square of 2.80. On their own k-mesh, these sums have 0.89 states per eV and atom at the Fermi level.", "The resistivity times λ is 11.6 × 10⁻¹⁶ Ω m² in the ab plane and 25.3 along c, with a harmonic mean of 14.2.", "The remaining notes are on the crystal's structure and ground state.", "The crystal lies 95 meV per atom above another structure of this formula, one from the Materials Project in space group P6_3/mmc.", "The magnetic order is undecided, since the lowest states are too close to rank with confidence. DFT often gives a metal weak moments that the real one lacks, so this one's may not be real."]}, "run_times": {"this_property": ["r²SCAN single point with band energies, 3 runs (8 atoms, 2,888 k-points, spin-polarised): from 11 s (bands at 240 k-points) to 22 s (bands at 320 k-points) on 16 vCPUs (AMD EPYC), summing to 53 s.", "BoltzTraP2, band interpolation and Boltzmann transport, 2 runs (8 atoms, 12 bands): 6 s (111 irreducible k-points) and 8 s (240 irreducible k-points) on 4 vCPUs (AMD EPYC).", "Together these used 15 vCPU-minutes."]}}